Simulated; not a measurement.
{"property": "core-level binding energies and their shifts (XPS)", "surface": "bare monoclinic ZrO₂(-111)", "species": "CF3COOH (trifluoroacetic acid), after a reaction on the surface. It is split into C2F3O2 (bonded to the surface's Zr) and H (bonded to the surface's O). Within the adsorbate 1 O–H bond opened.", "structure_from": "r²SCAN+rVV10 in our DFT code relaxed it, after a search with a learned potential. That search was for the whole adsorbate and met this product on the way, so other products may lie lower, and the barrier to it wasn't calculated. In that functional it lies at -2.93 eV from the clean slab and the free adsorbate.", "series": ["Core levels of the products of the adsorption of the carboxylic acids, RCOOH, on bare monoclinic ZrO₂(-111), changing the group R", "Core levels of the products of the adsorption of CF3COOH on bare oxides, changing the oxide"], "slab": "The slab was cut from the bulk crystal, with 3 trilayers, of which the lowest is held. Its back is bare and relaxed. Here its cell has 74 O, 36 Zr, 2 C, 3 F and H in all, on 1.33 nm², which makes 0.75 of the added species per nm².", "definition": "A binding energy is the energy that takes one electron out of that atom's core shell, with the other electrons relaxed and the nuclei held, as in the main line of an X-ray photoelectron spectrum (XPS). It counts from the clean face's vacuum level, with the substrate's own lines held where they are on the clean face, as spectra are aligned in practice. A measured spectrum counts from the sample's Fermi level, and so lies several eV lower, so it's the distances between the lines here, the substrate's included, that compare with one. A shift is this line less the other, so that a positive one is a higher binding energy. Its initial-state part is the change in the depth of the shell's Kohn–Sham level without a hole, and its final-state part is the rest, which is negative where the hole is better screened. Satellites, multiplets and vibrations are left out.", "method": "Plane-wave PAW DFT in VASP 6.6.1, in r²SCAN, HSE06 and PBEsol, all on that one structure, with a cutoff of 450 eV, real-space projectors, Gaussian smearing of 0.05 eV, the Γ point, and the Coulomb kernel cut off across the vacuum. The PAW files are O, Zr_sv, C, F and H. Each energy is the difference of two self-consistent total energies, with and without the hole (ΔSCF). The hole is spherical and has no spin, and the rest of the core is frozen. The runs have no spin. The electron leaves the slab. Our own classical correction turns the thin slab, with a hole in every cell, into a thick solid with one hole. It treats the hole as a charge in a layered dielectric (after Komsa and Pasquarello, Phys. Rev. Lett. 110, 095505, 2013), whose permittivity is the slab's own answer to a field in r²SCAN. With a hole the bands' fillings are held, with few or no empty bands, so VASP's warnings of too few bands and of their order are expected. The energy is minimised until a step gains under 3 meV, or for at most 16 steps (twice, if those still gain over 30), in PBEsol from the ground state's orbitals, and then in each other functional from the last one's. That aims at the state which grows out of the ground state, though where the hole pulls an empty level down, electrons can drift into it. Charges are Bader's, from critic2, and count the hole's own. They're only a rough guide to a shift, since a hole makes its atom's basin swell, and the border between two atoms of one element moves easily. So a species' gain of Bader electrons overstates what the hole draws from the slab, most of all where its atom is bonded to the surface. A bond here is a distance within about 0.4 Å of the sum of two covalent radii.", "scale": "The calculation gives only differences, so each functional is made to match one measured line of each element, which no shift depends on: O 1s at 539.9 eV in H2O gas (as given by Ozaki et al., 2016); F 1s at 694.31 eV in HF gas (as given by Beach, 1985); C 1s at 290.84 eV in CH4 gas (as given by Wang and Chong, 2025); Zr 3d5/2 at 178.8 eV from the Fermi level in zirconium (as given by the X-Ray Data Booklet), with HSE06 made to match r²SCAN on ZrCl4 gas instead. ", "known_errors": "Our lab check was on OH, water and small molecules on oxides, half of them on TiO₂. r²SCAN missed 14 measured shifts between two lines of one element in one sample by 0.30 eV on average, or 11% of their mean size (HSE06 by 0.31 eV and PBEsol by 0.29 eV), and by 1.1 at most, and had the right sign in 14 of the 14 of 0.2 eV or more. It missed 4 distances between lines of unlike elements by 0.34 eV on average, or 0.16% (HSE06 by 0.26 eV and PBEsol by 0.53 eV), and by 0.5 at most. That met our own marks. It had no case like this one, with such a species on this sort of substrate, so these values' errors may be larger. A transition metal's own line in a compound is less sure: r²SCAN missed 6 measured shifts of Ti, Cr, Fe and Co between gases by 0.45 eV on average, or 18% (HSE06 by 0.30 eV). The scale of Zr is set in a metallic crystal, and carries over to other materials less well. On such scales r²SCAN's binding energies of gases were off from measurements by -0.1 to +0.1 eV for Sn, -1.2 to -0.3 eV for Ti, -1.1 to -0.3 eV for Cr, +0.3 to +0.4 eV for Fe and +0.2 to +0.9 eV for Co (at most 0.3%), and no other element was tested. A distance between such a line and another element's has that error too, and shifts between like compounds should be surer. On the molecules by which we chose the PAW files, r²SCAN's shifts differed on average from those of all-electron PySCF, whose whole core relaxes, by 0.03 eV for O (2%; 8 molecules; 0.05 eV in the final-state part alone), 0.03 eV for F (3%; 8 molecules; 0.01 eV in the final-state part alone), 0.05 eV for C (1%; 10 molecules; 0.03 eV in the final-state part alone) and 0.05 eV for Zr (2%; 4 molecules; 0.05 eV in the final-state part alone). In tests on a few insulators and semiconductors, a line moved by 0.03 eV on average and 0.16 at most with the holes twice as far apart, at the same coverage (21 holes, in PBEsol); by 0.03 eV on average and 0.10 at most with a thicker slab (9 holes, in PBEsol); by 0.01 eV on average and 0.08 at most with a finer k-mesh (15 holes, in PBEsol); by 0.03 eV on average and 0.13 at most with a cutoff of 600 eV and exact projectors (9 holes, in r²SCAN). Between our thin slabs of one compound, the distance of the substrate's own lines from each other varies by up to about 0.4 eV (0.7 in SrTiO₃). No shift of a surface species from a free molecule was checked against measurements, and such a one also has the error of the face's vacuum level. The lines are for this coverage, and include the field of the species in the other cells. In three PBEsol tests outside metals, a quarter of the coverage moved a line by 0.14 to 0.37 eV, or 14 to 27% of the species' change to the vacuum level. A line also depends on its structure: bonds 0.02 Å shorter moved one molecule's Hf 4f by 0.22 eV.", "substrate": {"about": "Its own lines are of a hole on one atom near the clean slab's middle, which is only 4 Å under its outermost atoms, moved by their initial-state shifts to the mean of that element's atoms there.", "binding_energy_eV": {"Zr 3d5/2": {"r²SCAN": 186.73, "HSE06": 186.76, "PBEsol": 186.43}, "O 1s": {"r²SCAN": 535.15, "HSE06": 535.18, "PBEsol": 535.34}}, "standard_deviation_of_those_atoms'_levels_in_r²SCAN_eV": {"Zr": 0.09, "O": 0.29}, "electronic_permittivity_in_the_slab's_middle_in_r²SCAN": 4.9, "change_of_the_vacuum_level_from_the_clean_face's_in_r²SCAN_eV": 0.23}, "lines": [{"line": "O 1s", "atom": "O1", "which_is": "O in C2F3O2, bonded to C, and to Zr of the surface", "atoms_like_it_with_itself": 2, "bond_lengths_ang": {"C": [1.24], "surface Zr": [2.23]}, "height_over_the_clean_face's_outermost_heavy_atom_ang": 0.9, "binding_energy_eV": {"r²SCAN": 537.43, "HSE06": 537.43, "PBEsol": 537.44}, "shifts": [{"from": "the substrate's own line", "eV": {"r²SCAN": 2.28, "HSE06": 2.26, "PBEsol": 2.1}, "initial-state_part_in_r²SCAN_eV": 1.0, "final-state_part_in_r²SCAN_eV": 1.28}, {"from": "free CF3COOH's O bonded to C", "eV": {"r²SCAN": -2.04, "HSE06": -2.06, "PBEsol": -2.04}, "initial-state_part_in_r²SCAN_eV": -0.08, "final-state_part_in_r²SCAN_eV": -1.96}], "in_r²SCAN": {"bader_charge_without_and_with_the_hole_e": [-1.22, -0.71], "species'_gain_of_bader_electrons_with_the_hole": 0.21, "range_of_the_like_atoms'_initial-state_shifts_from_this_one_eV": [0.0, 0.1], "correction_for_the_hole's_images_already_included_eV": 2.46}}, {"line": "F 1s", "atom": "F2", "which_is": "F in C2F3O2, bonded to C", "atoms_like_it_with_itself": 3, "bond_lengths_ang": {"C": [1.33]}, "height_over_the_clean_face's_outermost_heavy_atom_ang": 2.6, "binding_energy_eV": {"r²SCAN": 693.02, "HSE06": 693.08, "PBEsol": 692.97}, "shifts": [{"from": "free CF3COOH's F bonded to C", "eV": {"r²SCAN": -1.55, "HSE06": -1.54, "PBEsol": -1.56}, "initial-state_part_in_r²SCAN_eV": -0.47, "final-state_part_in_r²SCAN_eV": -1.08}], "in_r²SCAN": {"bader_charge_without_and_with_the_hole_e": [-0.66, 0.08], "species'_gain_of_bader_electrons_with_the_hole": 0.12, "correction_for_the_hole's_images_already_included_eV": 2.8}}, {"line": "C 1s", "atom": "C3", "which_is": "C in C2F3O2, bonded to 2 O and C", "atoms_like_it_with_itself": 1, "bond_lengths_ang": {"O": [1.24, 1.26], "C": [1.55]}, "height_over_the_clean_face's_outermost_heavy_atom_ang": 1.3, "doubt": "Its energy was slow to settle, probably as electrons drifted into a level that the hole pulls down. So every functional's value may include some or all of that transfer, and a measured line may be split, or lie higher. ", "binding_energy_eV": {"r²SCAN": 294.06, "HSE06": 294.45, "PBEsol": 293.85}, "shifts": [{"from": "free CF3COOH's C bonded to 2 O and C", "eV": {"r²SCAN": -2.34, "HSE06": -2.21, "PBEsol": -2.4}, "initial-state_part_in_r²SCAN_eV": -0.23, "final-state_part_in_r²SCAN_eV": -2.11}], "in_r²SCAN": {"bader_charge_without_and_with_the_hole_e": [1.78, 0.58], "species'_gain_of_bader_electrons_with_the_hole": 0.33, "correction_for_the_hole's_images_already_included_eV": 2.46}}, {"line": "C 1s", "atom": "C4", "which_is": "C in C2F3O2, bonded to 3 F and C", "atoms_like_it_with_itself": 1, "bond_lengths_ang": {"F": [1.33, 1.33, 1.35], "C": [1.55]}, "height_over_the_clean_face's_outermost_heavy_atom_ang": 2.6, "binding_energy_eV": {"r²SCAN": 297.34, "HSE06": 297.62, "PBEsol": 297.12}, "shifts": [{"from": "free CF3COOH's C bonded to 3 F and C", "eV": {"r²SCAN": -1.79, "HSE06": -1.76, "PBEsol": -1.8}, "initial-state_part_in_r²SCAN_eV": -0.55, "final-state_part_in_r²SCAN_eV": -1.24}], "in_r²SCAN": {"bader_charge_without_and_with_the_hole_e": [1.9, 0.94], "species'_gain_of_bader_electrons_with_the_hole": 0.15, "correction_for_the_hole's_images_already_included_eV": 2.78}}, {"line": "Zr 3d5/2", "atom": "Zr5", "which_is": "surface Zr bonded to 6 O, and to O of the species", "atoms_like_it_with_itself": 2, "bond_lengths_ang": {"O": [2.06, 2.13, 2.15, 2.18, 2.21, 2.21], "species O": [2.22]}, "height_over_the_clean_face's_outermost_heavy_atom_ang": -1.4, "binding_energy_eV": {"r²SCAN": 186.75, "HSE06": 186.79, "PBEsol": 186.43}, "shifts": [{"from": "the substrate's own line", "eV": {"r²SCAN": 0.01, "HSE06": 0.03, "PBEsol": 0.0}, "initial-state_part_in_r²SCAN_eV": -0.07, "final-state_part_in_r²SCAN_eV": 0.08}], "in_r²SCAN": {"bader_charge_without_and_with_the_hole_e": [2.66, 2.71], "range_of_the_like_atoms'_initial-state_shifts_from_this_one_eV": [0.0, 0.17], "correction_for_the_hole's_images_already_included_eV": 2.16}}, {"line": "O 1s", "atom": "O6", "which_is": "surface O bonded to H and 2 Zr", "atoms_like_it_with_itself": 1, "bond_lengths_ang": {"H": [0.96], "Zr": [2.17, 2.24]}, "height_over_the_clean_face's_outermost_heavy_atom_ang": 0.1, "binding_energy_eV": {"r²SCAN": 536.79, "HSE06": 536.82, "PBEsol": 536.83}, "shifts": [{"from": "the substrate's own line", "eV": {"r²SCAN": 1.64, "HSE06": 1.64, "PBEsol": 1.49}, "initial-state_part_in_r²SCAN_eV": 0.41, "final-state_part_in_r²SCAN_eV": 1.23}], "in_r²SCAN": {"bader_charge_without_and_with_the_hole_e": [-1.3, -0.8], "correction_for_the_hole's_images_already_included_eV": 2.29}}], "agreement_of_the_functionals": {"shifts_whose_sign_they_agree_on": 6, "shifts_whose_sign_they_disagree_on": 0, "other_shifts_within_0.1_eV_of_zero_in_one_or_more": 1, "their_mean_span": "0.09 eV, or 5% of the shifts' mean size"}, "clean_face's_top_atoms'_binding_energies_in_r²SCAN_eV": ["O bonded to 2 Zr, 0.0 Å deep: 534.21", "Zr bonded to 6 O, 1.4 Å deep: 186.75", "O bonded to 3 Zr, 0.4 Å deep: 534.88", "Zr bonded to 7 O, 1.4 Å deep: 186.50", "O bonded to 4 Zr, 2.1 Å deep: 535.05", "O bonded to 3 Zr, 0.9 Å deep: 534.73", "O bonded to 3 Zr, 2.5 Å deep: 534.99"], "structure": {"about": "In Å, with z along the outward normal. The atoms with lines are numbered, and the rest of the species and the slab's nearest atoms follow.", "cell_ang": [[11.97, 0.0, 0.0], [-4.981, 11.115, 0.0], [0.0, 0.0, 23.0]], "atoms": ["O1 0.00 0.00 0.00", "F2 2.72 1.29 1.65", "C3 1.20 0.01 0.34", "C4 1.53 0.67 1.69", "Zr5 2.29 -1.38 -2.30", "O6 0.62 -4.47 -0.83", "O 2.18 -0.49 -0.27", "F 1.61 -0.29 2.64", "F 0.61 1.54 2.06", "H 0.40 -5.16 -0.21", "O 0.35 -1.99 -2.01", "O 3.54 0.17 -3.07", "O 2.70 -3.41 -2.87", "Zr -1.01 -3.56 -1.94", "O 4.28 -1.86 -1.58", "O 1.92 -1.49 -4.48", "O 1.07 0.45 -2.53", "Zr -0.86 -0.14 -2.05", "Zr 1.79 -5.38 -2.50", "O 0.01 -4.44 -3.42", "O 0.53 -6.95 -1.97", "O -1.49 1.99 -1.52", "O -2.13 -5.47 -1.46", "O -2.09 -1.76 -1.42", "O 1.26 2.80 -0.97", "O 3.57 -5.43 -1.41", "Zr 2.38 2.06 -2.44", "Zr 3.06 -3.31 -4.99", "Zr 3.21 0.13 -5.23", "O 4.26 2.01 -1.42", "Zr 5.39 0.09 -1.84", "Zr 4.79 -3.85 -2.10", "O 4.37 -1.74 -5.14"]}, "run_times": ["the ground state of a slab in VASP, in PBEsol and then r²SCAN and then HSE06, with its answer to a field (116 atoms): 3,629 s on 16 vCPUs (AMD EPYC).", "a core hole of a slab in VASP, in PBEsol and then r²SCAN and then HSE06, 6 runs (116 atoms): 1,480 to 2,366 s each on 16 vCPUs (AMD EPYC)."]}